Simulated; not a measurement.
{"material": "amorphous SiO₂/largely crystalline HfO₂ with an oxide layer of 75% Sn and 25% W", "family": "dipole layers between amorphous silica and largely crystalline hafnia", "design": {"dopant": "Sn", "codopant": "W", "share": 25}, "added_cations_1e14_per_cm2": {"Sn": 5.44, "W": 1.81}, "method": "Learned potentials made this structure. NEP89 quenched the two films, and PET-MAD relaxed them, and then, with every mass set to 25 u, melted the middle of the stack at 5000 K, held it at 3200 K for 4.5 ps, cooled it to 1400 K in 9 ps and then to 100 K, and relaxed it. r²SCAN at 500 eV (PAW, Γ point, dipole correction) then relaxed it for up to 12 steps, towards 0.12 eV/Å. Atoms tagged 0 stayed where the potentials put them, and those tagged 2 moved as one body. The undoped stacks' and crystalline oxides' values were calculated beforehand in the DFT code, with the same PAW files. A threshold shift is the vacuum step of a blank, which is the same stack with a layer of HfO₂, less this stack's.", "check_against_measurements": "This method missed its check: for six elements, differences between mean shifts were 0.32 V off, where 0.25 was allowed and predicting no change gives 0.44. That supports a large change's direction, and not its size. The other quantities are unchecked. No measured shift was compared for Sn. No measured shift was compared for W.", "limits": "There is no silicon channel, gate metal or fixed charge, and the layer was put at the interface by hand. The potentials have no explicit long-range electrostatics. PET-MAD's energies favour large dipoles more than r²SCAN's do, so it probably exaggerates differences between layers. The slab's free faces can set its gap. The melt's height is fixed by an assumed volume for each oxide, which the added thickness mostly repeats.", "note": "This is one small glass. Its step scatters from glass to glass by 0.6 to 1.2 V, depending on the layer, so only the mean of many is a prediction. A state's shares are as the DFT code divides it among the atoms, and another division would give other shares.", "zero_of_the_shifts": "The blank only adds HfO₂ to HfO₂, which should shift nothing, yet its vacuum step lies 0.26 ± 0.05 V from that of the stack with no layer, for an unknown cause. So the zero of these shifts is unsure by about that much, and those from the blank were mostly more negative than the measured ones. This layer's mean shift is negative from the blank and positive from the stack with no layer, so the calculation doesn't show which way it moves a threshold.", "threshold_shift_of_all_cells_V": {"mean": -0.111, "standard_error": 0.076, "cells": 116, "mean_from_the_stack_with_no_layer": 0.153}, "r2SCAN": {"vacuum_step_hafnia_less_silica_eV": -0.029, "slab_gap_eV": 1.978, "highest_filled_state_shares": {"O": 0.95, "Si": 0.0, "Hf": 0.05, "Sn": 0.0, "W": 0.0}, "lowest_empty_state_shares": {"O": 0.55, "Si": 0.05, "Hf": 0.01, "Sn": 0.38, "W": 0.01}, "threshold_shift_V": -0.94, "largest_force_left_eV_per_angstrom": 0.047, "dopants": {"Sn": {"effective_coordination_number": 4.58, "oxygen_bond_angstrom": 1.995, "share_of_its_oxygens_on_Si": 0.44, "share_of_its_oxygens_on_Hf": 0.48}, "W": {"effective_coordination_number": 4.2, "oxygen_bond_angstrom": 1.812, "share_of_its_oxygens_on_Si": 0.11, "share_of_its_oxygens_on_Hf": 0.56}}, "Si_O_Si_bridges": 41, "oxygens_on_one_Si": 14, "O_O_bonds": 0}, "structure_from_the_learned_potentials": {"cell_angstrom": [10.5, 10.5, 30.0], "elements": "O O O Si O O Si O O Si Si Si O O Si Si O Si O Si O Si Si Si O O Si O Si O O O Si Si O O Si O O Si O O Si O O O O O O O O O O Si O Si Si O O Si O O O O O O O O Si O O O O Hf Hf O O O O O O O O Hf Hf O O Hf O O O Hf O O O O Hf Hf O O O O Hf O Hf O O O Hf O Hf Hf O O O O O Hf Hf Hf O O O Hf Hf O O Hf O Hf O O O Hf O Hf O O O O Hf O Hf O Sn O Sn O Sn O O O Sn W O O O Sn O O O O O O Sn W O O O O", "tags": "01101111001111000100001000001101110101111011110100001100111001111000101021211221222121121211111111222211122221221211122112212211122222112112221111111111111111111111111111", "positions_angstrom": [[9.99, 1.163, 5.472], [7.628, 3.633, 10.256], [6.262, 0.546, 13.967], [6.334, 0.602, 7.262], [0.0, 8.542, 9.374], [6.567, 7.961, 12.273], [9.184, 6.053, 12.953], [0.567, 9.474, 11.556], [8.33, 4.993, 7.965], [7.31, 4.896, 9.229], [0.033, 1.712, 9.342], [4.231, 8.642, 9.892], [6.968, 1.147, 11.137], [0.13, 2.926, 10.356], [10.016, 8.405, 7.853], [2.273, 7.023, 7.082], [2.165, 5.665, 6.184], [10.229, 0.71, 14.214], [5.89, 4.426, 8.548], [10.462, 2.546, 6.261], [2.137, 4.033, 8.254], [7.879, 7.685, 6.039], [4.356, 4.317, 11.683], [8.198, 4.75, 6.348], [9.816, 9.944, 7.352], [5.176, 10.099, 6.71], [4.969, 8.501, 6.932], [7.59, 0.715, 6.244], [6.737, 2.802, 11.337], [6.977, 6.21, 10.162], [8.616, 7.689, 7.476], [5.177, 3.058, 11.055], [0.302, 4.226, 11.291], [9.557, 9.124, 12.049], [2.608, 6.528, 8.607], [9.455, 5.012, 11.737], [9.007, 10.452, 6.027], [9.495, 7.577, 12.455], [3.527, 4.837, 10.423], [7.824, 0.26, 10.002], [7.729, 9.373, 16.642], [3.49, 7.952, 6.488], [5.969, 6.775, 11.342], [9.366, 2.096, 14.114], [9.094, 1.088, 9.638], [7.654, 1.798, 16.492], [8.546, 9.016, 5.275], [8.298, 9.502, 10.951], [6.987, 0.029, 8.627], [0.841, 7.789, 7.131], [8.214, 6.169, 5.505], [1.482, 3.083, 5.901], [4.547, 7.353, 10.811], [4.602, 0.315, 14.506], [6.249, 7.796, 6.194], [5.566, 3.624, 7.149], [2.327, 5.164, 9.415], [10.054, 2.323, 17.597], [1.141, 0.545, 9.526], [2.477, 4.132, 6.669], [10.492, 2.224, 7.844], [6.948, 3.173, 12.897], [2.644, 8.963, 9.828], [5.0, 9.934, 10.507], [5.435, 5.489, 12.245], [5.664, 2.043, 7.462], [4.088, 3.887, 6.521], [4.992, 8.235, 8.521], [1.145, 9.51, 10.055], [6.736, 4.058, 6.101], [1.016, 5.327, 10.319], [9.41, 3.754, 5.918], [3.542, 0.388, 22.711], [1.13, 9.074, 19.44], [2.129, 5.645, 23.196], [10.011, 2.014, 20.65], [4.782, 9.015, 20.789], [8.75, 2.146, 24.676], [8.752, 9.142, 24.677], [4.8, 3.529, 18.643], [1.014, 0.396, 22.911], [6.265, 3.897, 22.911], [0.692, 9.146, 24.723], [6.159, 2.045, 19.295], [10.046, 0.395, 24.303], [2.74, 2.029, 16.873], [7.936, 7.32, 18.809], [2.13, 9.145, 23.196], [7.587, 9.132, 21.067], [8.751, 5.647, 24.678], [2.144, 9.138, 17.662], [8.726, 3.802, 20.614], [10.173, 10.493, 18.813], [0.111, 7.211, 19.439], [2.207, 5.285, 21.023], [1.886, 4.086, 15.253], [0.833, 2.22, 19.203], [8.922, 0.315, 17.241], [8.793, 7.39, 22.718], [3.5, 9.143, 24.669], [8.794, 0.391, 22.72], [0.692, 2.146, 24.724], [1.309, 5.619, 19.274], [7.627, 3.601, 18.822], [6.172, 5.308, 14.633], [6.266, 0.398, 22.91], [3.54, 3.892, 22.713], [1.012, 3.895, 22.908], [4.793, 7.395, 24.298], [8.027, 5.639, 21.058], [7.382, 9.146, 23.204], [2.128, 2.146, 23.195], [4.851, 5.764, 20.625], [5.94, 2.146, 24.724], [2.138, 0.657, 19.173], [2.703, 7.356, 19.56], [2.029, 5.429, 17.343], [4.793, 0.394, 24.296], [10.046, 3.895, 24.302], [3.44, 3.849, 17.086], [2.312, 3.672, 19.028], [1.015, 7.394, 22.91], [6.267, 7.397, 22.913], [3.687, 3.818, 20.583], [4.793, 3.895, 24.297], [5.94, 5.645, 24.725], [10.327, 4.293, 19.52], [8.842, 0.26, 20.584], [9.826, 5.254, 16.83], [7.38, 2.146, 23.203], [3.498, 2.143, 24.666], [3.5, 5.646, 24.668], [0.693, 5.644, 24.722], [10.046, 7.394, 24.302], [2.37, 2.196, 21.09], [8.79, 7.543, 20.56], [3.542, 7.391, 22.711], [6.292, 6.76, 15.862], [2.234, 9.456, 21.056], [8.791, 3.894, 22.72], [7.381, 5.646, 23.205], [5.94, 9.148, 24.724], [3.604, 0.468, 20.64], [7.644, 0.65, 18.947], [3.268, 0.199, 17.399], [5.139, 7.609, 18.455], [2.279, 2.748, 13.758], [1.086, 3.751, 12.57], [8.627, 3.626, 17.111], [7.551, 4.05, 15.431], [10.071, 9.169, 20.868], [7.483, 2.168, 21.027], [6.813, 7.863, 17.361], [0.768, 5.553, 15.69], [10.217, 5.585, 14.159], [10.148, 0.132, 15.706], [3.892, 1.72, 14.34], [5.882, 9.81, 12.251], [3.648, 3.988, 13.039], [4.267, 9.713, 13.363], [9.359, 10.149, 13.276], [1.283, 7.16, 15.54], [4.749, 4.368, 15.708], [4.597, 10.227, 15.995], [7.47, 2.157, 14.512], [4.402, 7.427, 20.087], [4.73, 0.564, 18.821], [4.91, 2.142, 20.87], [7.705, 5.946, 13.486], [1.232, 1.061, 13.754]]}, "structure_after_r2SCAN": {"cell_angstrom": [10.5, 10.5, 30.0], "elements": "O O O Si O O Si O O Si Si Si O O Si Si O Si O Si O Si Si Si O O Si O Si O O O Si Si O O Si O O Si O O Si O O O O O O O O O O Si O Si Si O O Si O O O O O O O O Si O O O O Hf Hf O O O O O O O O Hf Hf O O Hf O O O Hf O O O O Hf Hf O O O O Hf O Hf O O O Hf O Hf Hf O O O O O Hf Hf Hf O O O Hf Hf O O Hf O Hf O O O Hf O Hf O O O O Hf O Hf O Sn O Sn O Sn O O O Sn W O O O Sn O O O O O O Sn W O O O O", "tags": "01101111001111000100001000001101110101111011110100001100111001111000101021211221222121121211111111222211122221221211122112212211122222112112221111111111111111111111111111", "positions_angstrom": [[9.99, 1.163, 5.472], [7.601, 3.621, 10.25], [6.256, 0.469, 13.959], [6.334, 0.602, 7.262], [0.001, 8.537, 9.371], [6.593, 7.921, 12.259], [9.157, 6.004, 12.962], [0.572, 9.433, 11.563], [8.33, 4.993, 7.965], [7.31, 4.896, 9.229], [0.029, 1.696, 9.34], [4.24, 8.633, 9.902], [6.968, 1.132, 11.129], [0.116, 2.919, 10.336], [10.016, 8.405, 7.853], [2.273, 7.023, 7.082], [2.165, 5.665, 6.184], [10.197, 0.673, 14.252], [5.89, 4.426, 8.548], [10.462, 2.546, 6.261], [2.137, 4.033, 8.254], [7.879, 7.685, 6.039], [4.335, 4.29, 11.689], [8.198, 4.75, 6.348], [9.816, 9.944, 7.352], [5.176, 10.099, 6.71], [4.969, 8.501, 6.932], [7.59, 0.715, 6.244], [6.71, 2.778, 11.324], [6.991, 6.21, 10.151], [8.616, 7.689, 7.476], [5.145, 3.024, 11.059], [0.309, 4.193, 11.301], [9.561, 9.079, 12.064], [2.608, 6.528, 8.607], [9.459, 4.968, 11.747], [9.007, 10.452, 6.027], [9.482, 7.525, 12.446], [3.531, 4.82, 10.413], [7.826, 0.244, 10.006], [7.599, 9.32, 16.649], [3.49, 7.952, 6.488], [5.976, 6.746, 11.337], [9.311, 2.04, 14.089], [9.096, 1.061, 9.624], [7.536, 1.755, 16.452], [8.546, 9.016, 5.275], [8.304, 9.493, 10.967], [6.987, 0.029, 8.627], [0.841, 7.789, 7.131], [8.214, 6.169, 5.505], [1.482, 3.083, 5.901], [4.556, 7.335, 10.804], [4.566, 0.226, 14.466], [6.249, 7.796, 6.194], [5.566, 3.624, 7.149], [2.326, 5.16, 9.42], [9.906, 2.285, 17.606], [1.14, 0.53, 9.532], [2.477, 4.132, 6.669], [10.492, 2.224, 7.844], [6.918, 3.139, 12.884], [2.653, 8.96, 9.833], [5.017, 9.913, 10.528], [5.436, 5.453, 12.215], [5.664, 2.043, 7.462], [4.088, 3.887, 6.521], [4.992, 8.235, 8.521], [1.149, 9.494, 10.066], [6.736, 4.058, 6.101], [1.023, 5.307, 10.336], [9.41, 3.754, 5.918], [3.283, 0.3, 22.681], [0.925, 8.977, 19.388], [1.87, 5.556, 23.166], [9.76, 1.936, 20.681], [4.526, 8.952, 20.789], [8.491, 2.058, 24.645], [8.493, 9.054, 24.647], [4.63, 3.469, 18.654], [0.755, 0.307, 22.88], [6.006, 3.808, 22.881], [0.433, 9.058, 24.692], [5.962, 1.972, 19.29], [9.787, 0.306, 24.273], [2.784, 1.976, 16.68], [7.765, 7.213, 18.742], [1.871, 9.056, 23.166], [7.357, 9.033, 21.011], [8.492, 5.558, 24.648], [2.02, 9.085, 17.652], [8.5, 3.723, 20.602], [10.03, 10.478, 18.821], [-0.087, 7.117, 19.413], [1.965, 5.191, 20.981], [1.831, 4.077, 15.261], [0.634, 2.135, 19.285], [8.781, 0.281, 17.244], [8.534, 7.301, 22.688], [3.241, 9.054, 24.639], [8.535, 0.302, 22.69], [0.433, 2.058, 24.694], [1.104, 5.524, 19.233], [7.441, 3.53, 18.783], [6.087, 5.26, 14.607], [6.007, 0.309, 22.88], [3.282, 3.804, 22.683], [0.754, 3.806, 22.878], [4.534, 7.306, 24.268], [7.787, 5.556, 21.021], [7.123, 9.058, 23.173], [1.869, 2.058, 23.165], [4.608, 5.682, 20.602], [5.681, 2.057, 24.694], [2.014, 0.647, 19.081], [2.508, 7.269, 19.546], [1.937, 5.417, 17.329], [4.534, 0.306, 24.266], [9.787, 3.806, 24.272], [3.338, 3.806, 17.07], [2.119, 3.582, 18.958], [0.756, 7.306, 22.88], [6.008, 7.308, 22.882], [3.456, 3.736, 20.566], [4.534, 3.806, 24.267], [5.681, 5.556, 24.695], [10.131, 4.205, 19.547], [8.627, 0.165, 20.573], [9.747, 5.197, 16.852], [7.121, 2.058, 23.172], [3.24, 2.055, 24.636], [3.242, 5.558, 24.637], [0.434, 5.556, 24.692], [9.787, 7.306, 24.272], [2.101, 2.118, 21.051], [8.572, 7.448, 20.529], [3.284, 7.302, 22.681], [6.183, 6.746, 15.792], [1.98, 9.41, 20.992], [8.532, 3.805, 22.69], [7.122, 5.557, 23.174], [5.681, 9.059, 24.694], [3.403, 0.378, 20.61], [7.482, 0.604, 18.915], [3.14, 0.151, 17.361], [4.963, 7.567, 18.436], [2.284, 2.726, 13.816], [1.112, 3.659, 12.542], [8.502, 3.591, 17.119], [7.488, 4.028, 15.417], [9.844, 9.075, 20.814], [7.226, 2.103, 21.0], [6.633, 7.825, 17.334], [0.689, 5.543, 15.724], [10.178, 5.521, 14.163], [10.055, 0.099, 15.739], [3.923, 1.638, 14.132], [5.911, 9.758, 12.264], [3.64, 4.004, 13.065], [4.294, 9.572, 13.358], [9.374, 10.09, 13.296], [1.11, 7.178, 15.584], [4.705, 4.322, 15.73], [4.49, 10.182, 15.964], [7.423, 2.124, 14.492], [4.201, 7.357, 20.063], [4.591, 0.468, 18.797], [4.66, 2.054, 20.849], [7.671, 5.891, 13.478], [1.208, 1.053, 13.842]]}, "run_times": ["melt and quench of 2 cells with the learned potential PET-MAD, 64 runs (170 atoms): 2,104 to 5,144 s each on 4 vCPUs (AMD EPYC, Intel Xeon).", "r²SCAN relaxation, 128 runs (170 atoms): 124 to 938 s each on 16 vCPUs (AMD EPYC, Intel Xeon).", "HSE06 single point, 3 runs (170 atoms): 432 to 1,078 s each on 16 vCPUs (AMD EPYC, Intel Xeon)."]}